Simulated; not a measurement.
{"material": "amorphous SiO₂/largely crystalline HfO₂ with an oxide layer of 50% Gd and 50% La, at 10.9×10¹⁴ cations/cm²", "family": "thinner and thicker dipole layers between amorphous silica and largely crystalline hafnia", "design": {"dopant": "Gd", "codopant": "La", "share": 50, "cations": 12}, "added_cations_1e14_per_cm2": {"Gd": 5.44, "La": 5.44}, "method": "Learned potentials made this structure. NEP89 quenched the two films, and PET-MAD relaxed them, and then, with every mass set to 25 u, melted the middle of the stack at 5000 K, held it at 3200 K for 4.5 ps, cooled it to 1400 K in 9 ps and then to 100 K, and relaxed it. r²SCAN in VASP at 420 eV (PAW, Γ point, dipole correction) then relaxed it for up to 12 steps, towards 0.12 eV/Å. Atoms tagged 0 stayed where the potentials put them, and those tagged 2 moved as one body. A threshold shift is the vacuum step of a blank, which is the same stack with a layer of HfO₂, less this stack's. The learned potential is poor for open 4f shells, so it melted Y in place of Gd, and only the DFT relaxation tells the two apart. There Gd is trivalent, with its 4f electrons held in the core, so their levels are left out of the gap. Our DFT code has no PAW file of Eu, Gd or Yb with 4f in the core, so VASP calculated these cells. The undoped ones are our DFT code's. The blank's layer has as many cations as this one. What HSE06 adds to the blank is taken from a blank with eight. No cell was tested for whether bonds still join the silica to the hafnia.", "check_against_measurements": "At this dose the method failed its check. With La, Al and Y, mean shifts from the blank were 0.37 V off, where predicting no shift gives 0.29, though the three came out in the measured order. From the stack with no layer, which wasn't the check's zero, they were 0.20 V off. The measured values were interpolated or scaled from other doses, and the other elements and quantities are unchecked at this one. Measured with Gd alone, in other stacks: about −0.35 V from a cap of unknown dose, though +0.11 V without the gate's silicon overlayer (Caraveo-Frescas et al., Applied Physics Letters, 2012). Measured with La alone, in other stacks: −55 mV for each 10¹⁴/cm² (Suarez-Segovia et al., IEEE Electron Device Letters), and −0.35 V from a cap of unknown dose (Sato et al., VLSI Symposium 2008).", "limits": "There is no silicon channel, gate metal or fixed charge, and the layer was put at the interface by hand. The potentials have no explicit long-range electrostatics. PET-MAD's energies favour large dipoles more than r²SCAN's do, so it probably exaggerates differences between layers. The slab's free faces can set its gap. The melt's height is fixed by an assumed volume for each oxide, which the added thickness mostly repeats.", "note": "This is one small glass. Its step scatters from glass to glass by 0.6 to 1.2 V, depending on the layer, so only the mean of many is a prediction. A state's shares are of its weight inside VASP's PAW spheres, and another division would give other shares.", "zero_of_the_shifts": "The blank only adds HfO₂ to HfO₂, which should shift nothing, yet its vacuum step lies 0.41 ± 0.05 V from that of the stack with no layer, for an unknown cause. So the zero of these shifts is unsure by about that much, and those from the blank were mostly more negative than the measured ones.", "threshold_shift_of_all_cells_V": {"mean": -0.717, "standard_error": 0.077, "cells": 127, "mean_from_the_stack_with_no_layer": -0.307}, "r2SCAN": {"vacuum_step_hafnia_less_silica_eV": -0.607, "slab_gap_eV": 4.3, "highest_filled_state_shares": {"O": 0.91, "Si": 0.0, "Hf": 0.08, "La": 0.01, "Gd": 0.0}, "lowest_empty_state_shares": {"O": 0.14, "Si": 0.0, "Hf": 0.85, "La": 0.01, "Gd": 0.0}, "threshold_shift_V": -0.75, "largest_force_left_eV_per_angstrom": 0.539, "dopants": {"Gd": {"effective_coordination_number": 4.91, "oxygen_bond_angstrom": 2.282, "share_of_its_oxygens_on_Si": 0.5, "share_of_its_oxygens_on_Hf": 0.36}, "La": {"effective_coordination_number": 5.81, "oxygen_bond_angstrom": 2.425, "share_of_its_oxygens_on_Si": 0.27, "share_of_its_oxygens_on_Hf": 0.77}}, "Si_O_Si_bridges": 42, "oxygens_on_one_Si": 12, "O_O_bonds": 0}, "structure_from_the_learned_potentials": {"cell_angstrom": [10.5, 10.5, 31.0], "elements": "O Si O Si O O O Si Si Si Si O O O O O O O Si O O O O O O O O Si Si O O O Si Si Si Si O O O O O Si O Si Si O O Si O O O Si Si Si O O Si O O O O O O O O O O Si Si O O Si O O O O Hf O Hf O Hf O O O O O O O Hf O O O O Hf O Hf Hf Hf Hf Hf O O O O O O O O Hf Hf O O O O O O O O Hf Hf O O Hf O Hf O O Hf O Hf O Hf O O Hf O Hf O Hf Hf O Hf O O O La O O Gd O O Gd O O Gd O O O O La La O O O Gd O Gd O La O La O Gd La", "tags": "111000110111011110001100110111010010110011110001111000000001000001000001122112111111121221121221221122221211112111222112122222222112112122121122111111111111111111111111111111", "positions_angstrom": [[7.885, 3.885, 12.009], [7.066, 3.926, 17.248], [6.647, 2.46, 10.167], [8.991, 2.382, 6.567], [5.299, 9.043, 7.467], [9.316, 6.219, 5.481], [8.281, 6.579, 12.242], [9.711, 1.339, 11.553], [4.609, 7.704, 8.049], [1.831, 2.992, 11.273], [6.528, 2.986, 11.706], [1.81, 9.888, 9.996], [9.418, 9.768, 7.829], [9.006, 1.533, 12.964], [6.866, 5.631, 9.946], [1.331, 8.353, 12.242], [4.243, 5.37, 9.619], [3.86, 3.095, 8.355], [1.38, 1.75, 6.926], [6.755, 5.609, 5.474], [2.214, 3.602, 12.716], [4.755, 7.984, 9.663], [10.026, 8.776, 5.48], [5.055, 3.831, 6.215], [5.37, 4.133, 11.643], [8.791, 1.059, 10.222], [8.08, 2.36, 7.921], [4.999, 8.193, 11.272], [8.894, 5.141, 11.748], [6.523, 8.502, 11.775], [10.437, 7.407, 7.679], [10.094, 4.996, 12.798], [5.292, 5.45, 6.147], [2.692, 6.386, 6.498], [2.574, 0.727, 9.575], [8.342, 5.941, 9.107], [4.865, 6.604, 11.769], [9.387, 5.329, 10.185], [0.071, 2.704, 6.84], [8.96, 0.892, 5.863], [2.071, 4.09, 10.079], [7.504, 7.861, 12.919], [0.288, 2.5, 11.179], [0.799, 9.25, 11.049], [9.948, 10.167, 6.331], [8.339, 5.241, 7.666], [8.464, 3.611, 5.648], [7.57, 1.519, 9.23], [0.079, 10.47, 11.853], [4.705, 7.916, 16.586], [6.084, 1.825, 12.746], [4.161, 2.634, 6.833], [5.199, 0.071, 7.981], [8.218, 5.172, 6.047], [0.951, 0.298, 6.328], [2.693, 2.35, 6.161], [10.4, 7.28, 6.048], [2.547, 5.174, 7.591], [3.906, 0.121, 8.96], [10.234, 8.471, 10.134], [8.208, 7.57, 8.948], [5.4, 6.366, 7.514], [3.919, 6.022, 5.464], [6.625, 0.3, 8.689], [1.715, 1.569, 8.49], [2.795, 1.662, 10.93], [4.995, 1.237, 6.855], [9.597, 8.398, 8.679], [3.162, 4.442, 8.919], [3.12, 7.67, 7.392], [1.366, 6.71, 5.647], [5.429, 5.456, 10.704], [1.426, 2.755, 17.968], [1.941, 9.701, 25.532], [1.942, 6.203, 25.536], [3.587, 3.552, 15.766], [4.305, 4.593, 21.41], [1.939, 2.7, 25.532], [6.904, 9.756, 20.0], [0.107, 4.456, 19.886], [4.315, 0.798, 21.439], [0.278, 2.666, 21.854], [2.98, 1.599, 20.152], [5.3, 2.694, 21.848], [5.457, 4.206, 19.765], [4.346, 4.453, 23.522], [8.302, 8.274, 19.443], [9.595, 4.458, 23.521], [3.091, 7.951, 25.107], [5.603, 9.719, 21.862], [0.198, 9.702, 21.888], [9.599, 7.95, 23.523], [2.719, 4.249, 20.155], [3.088, 0.951, 25.105], [6.866, 0.953, 23.719], [1.635, 6.22, 20.104], [0.505, 9.701, 24.002], [5.756, 6.202, 24.007], [4.17, 7.952, 21.305], [9.514, 8.0, 21.269], [9.592, 0.957, 23.52], [1.621, 4.453, 23.718], [9.632, 9.705, 25.47], [9.63, 2.705, 25.472], [5.542, 6.195, 21.745], [9.634, 6.202, 25.478], [3.746, 0.296, 17.61], [0.302, 6.211, 21.867], [1.113, 6.965, 16.333], [9.402, 4.554, 21.488], [6.87, 4.454, 23.716], [8.146, 2.986, 21.355], [3.098, 9.685, 21.276], [5.547, 8.214, 19.807], [4.342, 0.952, 23.522], [7.193, 6.202, 25.535], [4.383, 9.704, 25.48], [8.238, 9.657, 21.548], [6.817, 2.589, 19.908], [8.337, 0.953, 25.104], [1.447, 5.909, 17.989], [4.383, 6.2, 25.475], [8.342, 7.952, 25.106], [1.626, 7.952, 23.716], [3.088, 4.45, 25.106], [7.189, 2.704, 25.533], [6.873, 7.951, 23.718], [5.752, 2.704, 24.006], [7.192, 9.701, 25.533], [9.493, 0.82, 21.357], [0.287, 0.921, 19.802], [5.754, 9.701, 24.007], [6.068, 5.21, 17.185], [6.912, 9.716, 17.746], [0.503, 2.703, 24.003], [8.334, 6.169, 21.114], [8.34, 4.453, 25.106], [1.617, 0.952, 23.715], [1.319, 2.671, 20.028], [0.505, 6.204, 24.006], [5.57, 0.942, 19.844], [5.189, 9.765, 16.773], [4.348, 7.958, 23.525], [4.379, 2.702, 25.474], [8.12, 0.975, 19.762], [1.964, 9.704, 19.168], [9.435, 6.735, 16.767], [0.842, 8.835, 16.938], [8.996, 5.823, 14.774], [0.382, 7.861, 19.822], [0.513, 4.784, 15.402], [7.597, 0.481, 14.201], [6.306, 2.536, 17.607], [4.086, 9.284, 11.994], [0.193, 9.644, 14.167], [5.465, 10.475, 14.882], [8.449, 9.119, 13.3], [7.95, 4.064, 18.674], [3.023, 6.243, 21.663], [3.895, 2.7, 17.913], [10.194, 4.28, 17.579], [2.654, 6.651, 15.011], [8.12, 4.033, 16.013], [6.952, 7.117, 14.279], [9.069, 8.878, 17.376], [3.0, 7.639, 19.605], [1.837, 2.96, 14.836], [2.081, 0.787, 14.169], [1.605, 6.195, 13.031], [0.106, 7.419, 14.477], [4.88, 6.12, 15.392], [9.153, 10.284, 15.591], [4.064, 0.54, 13.224], [6.721, 6.309, 19.422]]}, "structure_after_r2SCAN": {"cell_angstrom": [10.5, 10.5, 31.0], "elements": "O Si O Si O O O Si Si Si Si O O O O O O O Si O O O O O O O O Si Si O O O Si Si Si Si O O O O O Si O Si Si O O Si O O O Si Si Si O O Si O O O O O O O O O O Si Si O O Si O O O O Hf O Hf O Hf O O O O O O O Hf O O O O Hf O Hf Hf Hf Hf Hf O O O O O O O O Hf Hf O O O O O O O O Hf Hf O O Hf O Hf O O Hf O Hf O Hf O O Hf O Hf O Hf Hf O Hf O O O La O O Gd O O Gd O O Gd O O O O La La O O O Gd O Gd O La O La O Gd La", "tags": "111000110111011110001100110111010010110011110001111000000001000001000001122112111111121221121221221122221211112111222112122222222112112122121122111111111111111111111111111111", "positions_angstrom": [[7.986, 4.057, 12.047], [7.712, 3.633, 16.645], [6.826, 2.449, 10.255], [8.991, 2.382, 6.567], [5.299, 9.043, 7.467], [9.316, 6.219, 5.481], [8.752, 6.683, 12.06], [9.762, 1.254, 11.498], [4.609, 7.704, 8.049], [1.861, 2.928, 11.201], [6.712, 3.03, 11.778], [1.746, 9.867, 9.825], [9.418, 9.768, 7.829], [8.99, 1.581, 12.831], [6.898, 5.623, 9.941], [1.623, 8.328, 12.016], [4.251, 5.33, 9.667], [3.86, 3.095, 8.355], [1.38, 1.75, 6.926], [6.755, 5.609, 5.474], [2.381, 3.55, 12.579], [4.764, 7.937, 9.655], [10.026, 8.776, 5.48], [5.055, 3.831, 6.215], [5.476, 4.123, 11.679], [8.886, 0.936, 10.134], [8.08, 2.36, 7.921], [5.171, 8.165, 11.236], [9.125, 5.142, 11.61], [6.759, 8.328, 11.572], [10.437, 7.407, 7.679], [10.4, 4.884, 12.52], [5.292, 5.45, 6.147], [2.692, 6.386, 6.498], [2.566, 0.699, 9.541], [8.342, 5.941, 9.107], [4.938, 6.586, 11.768], [9.469, 5.234, 10.013], [0.071, 2.704, 6.84], [8.96, 0.892, 5.863], [2.037, 4.093, 10.038], [7.786, 7.848, 12.759], [0.332, 2.418, 11.089], [0.85, 9.228, 10.972], [9.948, 10.167, 6.331], [8.339, 5.241, 7.666], [8.464, 3.611, 5.648], [7.631, 1.478, 9.237], [0.186, 10.431, 11.853], [5.247, 7.425, 16.207], [6.287, 1.933, 12.863], [4.161, 2.634, 6.833], [5.199, 0.071, 7.981], [8.218, 5.172, 6.047], [0.951, 0.298, 6.328], [2.693, 2.35, 6.161], [10.4, 7.28, 6.048], [2.547, 5.174, 7.591], [3.906, 0.121, 8.96], [10.208, 8.456, 10.143], [8.208, 7.57, 8.948], [5.4, 6.366, 7.514], [3.919, 6.022, 5.464], [6.625, 0.3, 8.689], [1.715, 1.569, 8.49], [2.828, 1.629, 10.851], [4.995, 1.237, 6.855], [9.597, 8.398, 8.679], [3.162, 4.442, 8.919], [3.12, 7.67, 7.392], [1.366, 6.71, 5.647], [5.482, 5.421, 10.71], [2.057, 2.666, 17.296], [2.619, 9.61, 24.86], [2.62, 6.112, 24.865], [4.246, 3.241, 15.306], [4.934, 4.496, 20.751], [2.617, 2.609, 24.861], [7.489, 9.653, 19.446], [0.714, 4.339, 19.314], [4.922, 0.689, 20.806], [0.942, 2.556, 21.22], [3.541, 1.492, 19.592], [6.01, 2.59, 21.183], [6.019, 4.039, 19.077], [5.024, 4.362, 22.851], [8.784, 8.121, 18.986], [10.274, 4.367, 22.85], [3.77, 7.86, 24.436], [6.254, 9.627, 21.216], [0.855, 9.599, 21.191], [10.277, 7.859, 22.852], [3.299, 4.145, 19.595], [3.766, 0.86, 24.433], [7.545, 0.862, 23.048], [2.237, 6.103, 19.515], [1.184, 9.61, 23.331], [6.435, 6.111, 23.335], [4.776, 7.841, 20.656], [10.081, 7.878, 20.653], [10.27, 0.866, 22.848], [2.299, 4.362, 23.046], [10.31, 9.614, 24.799], [10.308, 2.614, 24.801], [6.177, 6.107, 21.022], [10.312, 6.111, 24.807], [4.267, -0.113, 17.288], [0.909, 6.136, 21.218], [1.668, 6.765, 15.821], [9.994, 4.445, 20.867], [7.549, 4.363, 23.045], [8.813, 2.836, 20.772], [3.755, 9.577, 20.693], [6.07, 8.182, 19.087], [5.02, 0.861, 22.851], [7.871, 6.111, 24.864], [5.061, 9.612, 24.809], [8.878, 9.571, 20.979], [7.411, 2.47, 19.397], [9.016, 0.862, 24.433], [2.042, 5.764, 17.484], [5.061, 6.109, 24.804], [9.02, 7.861, 24.435], [2.304, 7.861, 23.045], [3.766, 4.359, 24.435], [7.868, 2.613, 24.862], [7.551, 7.86, 23.047], [6.431, 2.613, 23.335], [7.87, 9.61, 24.862], [10.108, 0.726, 20.732], [0.828, 0.889, 19.14], [6.432, 9.61, 23.336], [6.799, 4.949, 16.465], [7.515, 9.502, 17.191], [1.181, 2.612, 23.332], [8.937, 6.008, 20.396], [9.018, 4.362, 24.434], [2.295, 0.861, 23.044], [1.919, 2.591, 19.391], [1.183, 6.112, 23.335], [6.144, 0.848, 19.205], [5.676, 9.268, 16.503], [5.026, 7.867, 22.854], [5.058, 2.611, 24.803], [8.678, 0.846, 19.198], [2.457, 9.604, 18.682], [9.9, 6.555, 16.476], [1.461, 8.712, 16.276], [9.34, 5.763, 14.452], [0.849, 7.757, 19.103], [1.012, 4.782, 15.026], [7.995, 0.471, 14.432], [6.965, 2.237, 16.946], [4.352, 9.27, 12.015], [0.85, 9.582, 14.158], [5.846, 10.224, 14.735], [8.589, 9.099, 13.335], [8.494, 3.855, 18.131], [3.665, 6.13, 21.054], [4.596, 2.283, 17.391], [10.704, 4.182, 17.089], [3.119, 6.441, 14.477], [8.852, 3.634, 15.49], [7.227, 6.891, 13.971], [9.742, 8.713, 17.064], [3.529, 7.549, 19.049], [2.261, 2.869, 14.736], [2.451, 0.704, 14.074], [1.915, 6.088, 12.577], [0.512, 7.266, 14.154], [5.282, 5.722, 14.808], [9.828, 10.359, 15.472], [4.5, 0.58, 13.197], [7.263, 6.208, 18.658]]}, "run_times": ["melt and quench of 2 cells with the learned potential PET-MAD, 64 runs (174 atoms): 2,532 to 4,941 s each on 4 vCPUs (AMD EPYC, Intel Xeon).", "r²SCAN relaxation in VASP, 127 runs (174 atoms): 2,236 to 8,205 s each on 16 vCPUs (AMD EPYC, Intel Xeon).", "HSE06 single point in VASP, 4 runs (174 atoms): 1,864 to 2,504 s each on 16 vCPUs (AMD EPYC, Intel Xeon)."]}